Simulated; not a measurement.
{"formula": "Au3ZnAl", "space_group": "Cmcm", "property": "Mössbauer parameters", "of": {"nucleus": "197Au"}, "method": {"name": "r²SCAN", "program": "dft", "known_error": "Those of linear gold(I) were 11 to 38% too small, and those of square-planar gold(III) up to 1.9 mm/s off, most of all where the measured one is near zero."}, "notes": ["Spin–orbit coupling is left out, which can move the gradients at and beside Au. In our tests it moved some heavy elements' by next to nothing, and Bi's in Bi₂Se₃ by over half."], "caution": "Some of these results are doubtful; see the notes after them.", "values": {"sites": {"Au1": {"isomer_shift_mm_per_s": null, "quadrupole_splitting_mm_per_s": -0.16, "Vzz_1e21_V_per_m2": -1.52, "asymmetry": 0.08, "Vzz_axis": "along a"}, "Au2": {"isomer_shift_mm_per_s": null, "quadrupole_splitting_mm_per_s": 0.06}, "Au3": {"isomer_shift_mm_per_s": null, "quadrupole_splitting_mm_per_s": -0.15}}}, "structure": {"cell": {"a": 4.43, "b": 16.429, "c": 4.433}, "sites": [["Au", "4c", 0, 0.06, 0.25], ["Au", "4c", 0, 0.2499, 0.25], ["Au", "4c", 0, 0.4396, 0.25], ["Zn", "4c", 0, 0.6515, 0.25], ["Al", "4c", 0, 0.8493, 0.25]], "relaxed_in": "r²SCAN", "starting_structure": "a calculated one from the Alexandria database"}, "ground_state": {"method": "r²SCAN", "program": "dft", "energy_above_hull_meV_per_atom": 42, "magnetic_order": "none"}, "notes_on_the_results": {"notes": ["The parameters are for atoms at rest. Velocities are for the γ ray of 77.3 keV. The splitting has the sign of eQVzz, for the ground level's tabulated quadrupole moment Q of +547 mb (Stone, IAEA, INDC(NDS)-0833, 2021). A site's number counts its element's sites in the structure's order.", "At Au1 the isomer shift comes out as +1.32 mm/s.", "At Au1, a coarser mesh of k-points changes the quadrupole splitting by 0.03 mm/s.", "At Au2 the isomer shift comes out as +2.43 mm/s.", "At Au2, a coarser mesh of k-points changes the quadrupole splitting by 0.04 mm/s.", "So its gradient, in 10²¹ V/m², isn't given as a value: Vzz = +0.59 along b and η = 0.25.", "At Au3 the isomer shift comes out as +1.32 mm/s.", "At Au3, a coarser mesh of k-points changes the quadrupole splitting by 0.04 mm/s.", "So its gradient, in 10²¹ V/m², isn't given as a value: Vzz = −1.34 along c and η = 0.53.", "By Löwdin's projections in the DFT code, Au1's d orbitals hold 9.72 electrons, and dxy + dx²−y² − (dxz + dyz)/2 − dz² is −0.04, with z along the axis of Vzz; Au2's d orbitals hold 9.69 electrons, and dxy + dx²−y² − (dxz + dyz)/2 − dz² is 0.00, with z along the axis of Vzz; Au3's d orbitals hold 9.72 electrons, and dxy + dx²−y² − (dxz + dyz)/2 − dz² is −0.04, with z along the axis of Vzz. These counts move charge from anions to cations, so they compare only between sites with like neighbours, and to about 0.03 electron. A positive imbalance makes Vzz more positive, but uneven p orbitals, which aren't counted, often outweigh it.", "The isomer shift is against a source in Pt, from the density at the nucleus by a straight line that is fitted to the measured shifts of 12 sites. It misses those by nearly a fifth of their range, so the shift isn't given as a value.", "The remaining notes are on the crystal's structure and ground state.", "The crystal's relaxation began in space group C2/c with 10 atoms in the primitive cell, and ended within 0.03 Å of the higher symmetry of space group Cmcm.", "Started from a learned potential's guess instead, DFT relaxes the crystal into another form, with space group Cmcm and 16.26 Å³ per atom, which is 7 meV per atom lower, and which the energy above the hull doesn't count."]}, "run_times": {"this_property": ["r²SCAN single point with electric field gradients (10 atoms, 2,688 k-points): 74 s on 4 vCPUs (Intel Xeon).", "r²SCAN single point with electric field gradients on a coarser k-mesh as a check (10 atoms, 1,188 k-points): 51 s on 4 vCPUs (Intel Xeon).", "r²SCAN single point (10 atoms, 540 k-points): 77 s on 4 vCPUs (Intel Xeon).", "Together these used 13 vCPU-minutes."]}}